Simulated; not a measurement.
{"material": "amorphous Si₆₈Al₂₁Y₁₁ oxide", "nominal_atomic_percent": {"Al": 7.39, "O": 64.79, "Si": 23.94, "Y": 3.87}, "how_its_cells_were_made": "The learned potential PET-MAD-S 1.6 cooled 6 melts of about 100 atoms (starting temperature 3900 to 4300 K) at 87 to 95 K/ps, with its pressure corrected to DFT's, to 45% of their starting temperature, and then to 300 K in a few ps. VASP, in r²SCAN+rVV10 without spin, then relaxed each glass's atoms and volume at 0 K. Springs kept the hot anions from pairing. So fast a quench leaves more disorder than a real glass has, and the composition may really crystallise or unmix.", "cell": "Number 6 of 6. One cell's values scatter about the glass's.", "atoms_in_the_cell": {"Al": 8, "O": 66, "Si": 24, "Y": 4}, "structure": {"method": "A learned potential's quench, last relaxed in r²SCAN+rVV10 by our DFT code.", "cubic_cell_side_angstrom": 11.174, "positions_angstrom": {"Al": [[10.89, 3.15, 8.14], [7.89, 2.49, 1.2], [1.37, 6.08, 2.4], [5.87, 10.94, 8.69], [0.96, 5.76, 9.47], [9.4, 10.91, 0.8], [4.51, 0.64, 2.98], [5.16, 7.71, 0.25]], "O": [[10.27, 0.63, 2.01], [3.46, 4.28, 8.02], [3.22, 6.83, 6.11], [8.37, 5.24, 9.89], [7.55, 10.02, 5.47], [10.15, 1.09, 4.58], [8.91, 3.88, 1.23], [8.39, 1.11, 0.19], [6.38, 8.43, 1.37], [10.99, 2.03, 9.55], [4.16, 2.34, 3.44], [1.72, 6.95, 8.43], [8.44, 6.62, 5.61], [0.57, 4.62, 8.14], [3.7, 8.62, 0.02], [7.34, 0.35, 7.84], [6.02, 7.17, 10.02], [4.75, 6.24, 1.11], [3.61, 1.09, 1.46], [1.41, 11.1, 9.7], [7.86, 7.66, 3.21], [1.21, 6.38, 4.14], [7.36, 5.02, 7.44], [4.46, 7.1, 3.69], [6.65, 9.61, 9.45], [10.6, 3.15, 3.06], [0.55, 7.72, 6.26], [1.02, 8.66, 10.68], [5.87, 6.33, 5.68], [10.7, 6.29, 10.26], [0.13, 2.24, 6.73], [10.25, 7.84, 4.1], [1.89, 10.15, 1.26], [8.72, 9.51, 1.51], [8.6, 7.84, 9.61], [1.29, 1.52, 0.63], [9.13, 3.2, 8.28], [4.43, 10.12, 2.96], [0.82, 11.03, 5.75], [8.24, 2.02, 3.0], [1.78, 0.52, 3.27], [5.17, 4.59, 2.98], [6.17, 2.66, 0.76], [2.6, 9.17, 7.22], [0.22, 9.21, 8.33], [9.24, 5.4, 3.44], [7.84, 1.45, 5.6], [5.52, 1.02, 9.84], [3.76, 4.2, 5.25], [3.27, 10.82, 5.26], [6.2, 0.65, 3.59], [1.44, 9.1, 4.16], [9.62, 0.19, 6.95], [4.44, 3.46, 10.38], [10.16, 10.54, 10.38], [6.95, 3.12, 9.4], [2.86, 5.1, 2.42], [1.91, 7.52, 1.67], [2.38, 2.32, 9.48], [6.31, 3.14, 4.66], [0.05, 5.26, 1.7], [4.73, 10.69, 7.45], [6.99, 7.67, 7.6], [8.67, 6.88, 0.81], [4.81, 8.78, 5.61], [2.19, 4.8, 10.38]], "Si": [[4.8, 3.6, 4.27], [4.29, 5.94, 2.58], [1.23, 1.45, 10.16], [7.95, 4.24, 8.72], [9.16, 6.56, 10.44], [4.53, 7.17, 5.34], [7.18, 6.41, 6.62], [9.97, 4.48, 2.29], [2.09, 0.48, 1.64], [3.07, 3.81, 9.45], [2.22, 8.68, 0.63], [8.98, 6.84, 4.11], [10.81, 0.89, 6.03], [3.84, 9.86, 6.46], [1.32, 8.25, 7.59], [7.03, 8.08, 9.18], [8.03, 0.03, 6.38], [7.1, 1.81, 4.25], [0.38, 9.84, 9.8], [5.77, 2.5, 10.32], [7.95, 8.1, 1.58], [1.82, 10.63, 4.54], [0.61, 7.78, 4.65], [9.95, 1.7, 3.14]], "Y": [[2.22, 5.07, 6.5], [8.92, 1.06, 9.23], [3.87, 3.36, 1.4], [6.18, 9.4, 3.75]]}}, "density": {"method": "The volume that VASP's r²SCAN+rVV10 gave after the learned potential's quench.", "known_error": "It was 4% from the measured density (root mean square) in 45 oxide glasses and dense films.", "g_per_cm3": 2.74}, "thermal_conductivity": {"method": "Calculated by the harmonic theory of Allen and Feldman, in r²SCAN+rVV10 without spin, by our plane-wave PAW DFT code. That relaxed the cell's atoms again at its volume, to 0.003 eV/Å, and found its force constants by perturbation theory, at 500 eV and Γ. They were interpolated to 4×4×4 wavevectors, with the long-ranged forces of the Born charges. A mode's diffusivity sums its couplings to the others by the heat flux, and we gave that sum's delta function a Gaussian's standard deviation of 1.4 meV, which is four spacings of the lower half of the modes. The modes have Bose–Einstein statistics, and the structure is frozen at every temperature. Anharmonicity, the long free paths of sound waves, any electrons' heat and a film's interfaces are left out.", "known_error": "It usually reads low, and it failed its check on films. For about 55 bulk oxide glasses at room temperature, it gave a median 0.8 of the measured value, and 0.65 to 1.1 for eight in ten. About a quarter of those were measured as diffusivities, which we multiplied by our own heat capacities. For 19 oxide and nitride films the median was 0.8 too, but that range was 0.5 to 1.6, and it predicted the changes between one laboratory's films no better than assuming none. In–Zn and In–Ga–Zn oxides read 0.45 to 0.75, and no oxide of Hf or Zr could be checked. Other temperatures are nearly unchecked, and the cold values can be much lower still, as Si₃N₄'s was at 100 K.", "at_300_k_w_per_m_k": 0.916, "along_x_y_and_z_at_300_k_w_per_m_k": [0.939, 0.894, 0.916], "by_temperature_w_per_m_k": {"100 K": 0.456, "150 K": 0.634, "200 K": 0.759, "250 K": 0.849, "300 K": 0.916, "400 K": 1.01, "500 K": 1.07, "600 K": 1.1}}, "dielectric_response": {"method": "Perturbation theory in r²SCAN+rVV10 by our DFT code, on a shifted 2×2×2 mesh, with the ions' part from the harmonic modes at Γ. One soft mode can dominate that part in a cell.", "known_error": "These weren't themselves checked against measurements. In 356 oxide cells both constants were a median 2% above those of a method in VASP, whose static constant erred by about 25% against measured oxides. That one was 1.6 to 1.8 times too high for five of nine films with much La or Zr, and only 0.4 to 0.6 of the four highest measured constants, those of Nb₂O₅, SrTa₂O₆, LaLuO₃ and a bismuth borate.", "electronic_dielectric_constant": 2.46, "static_dielectric_constant": 6.44, "mean_born_charges_e": {"Al": 2.69, "O": -1.72, "Si": 3.23, "Y": 3.55}}, "run_times": ["r²SCAN+rVV10 relaxation, perturbation theory with a field and Allen–Feldman sums in our DFT code (102 atoms): 493 s on 16 vCPUs (AMD EPYC)."]}